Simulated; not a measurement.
{"formula": "EuCo2P2", "space_group": "I4/mmm", "property": "Bader charges", "method": {"name": "r²SCAN, with Bader's analysis of the density", "program": "our DFT code", "known_error": "In our tests on over 100 crystals, our DFT code's and VASP's mean charges of an element differed by 0.01 e in the median, and by about 0.3 e at most, in perchlorates, where our DFT code's match a calculation with all the electrons."}, "notes": ["A Bader charge is not an oxidation state: in a salt it's usually smaller, and in an alloy it also counts how the atoms share the space.", "Our own script averages the atoms' charges, and gives any maximum of the density on a bond between two like atoms of a non-metal or metalloid to those atoms.", "Electrons between the atoms, as in an electride, count as an atom's unless the density has a maximum there.", "The remaining notes are on the crystal's structure and ground state.", "r²SCAN puts Eu's filled 4f levels too high, which narrows the gap of a compound of divalent Eu or closes it, and its volume can be 5% too small.", "r²SCAN can give a metal moments that are too large, or that the real one lacks, and can choose the wrong order."], "caution": "The crystal's structure or ground state is in some doubt; see the notes after the results.", "values": {"mean_charges_e": {"Eu": 1.4, "Co": 0.1, "P": -0.8}, "mean_basin_volumes_Å3": {"Eu": 18.2, "Co": 11.3, "P": 18.1}}, "structure": {"cell": {"a": 3.778, "c": 10.804}, "sites": [["Eu", "2a", 0, 0, 0], ["Co", "4d", 0, 0.5, 0.25], ["P", "4e", 0, 0, 0.3531]], "relaxed_in": "r²SCAN", "starting_structure": "a calculated one from the Materials Project"}, "ground_state": {"method": "r²SCAN", "program": "our DFT code", "energy_above_hull_meV_per_atom": 0, "magnetic_order": "ferromagnetic", "kind_of_order_is_decided_in_this_method": false}, "notes_on_the_results": {"notes": ["The remaining notes are on the crystal's structure and ground state.", "Learned potentials relaxed some other structures of this formula and put them higher, and DFT didn't calculate them, so one may still be lower.", "The magnetic order is undecided, since the lowest states are too close to rank with confidence."]}, "run_times": {"this_property": ["Our DFT code, r²SCAN single point with Bader charges (5 atoms, 1,200 k-points, spin-polarised): 96 s on 4 vCPUs (AMD EPYC)."]}}